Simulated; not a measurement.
{"formula": "Ni5Sb", "space_group": "Cmmm", "property": "plasma frequency and Fermi velocity", "method": {"name": "r²SCAN", "program": "The DFT code and BoltzTraP2 26.3.1", "known_error": "In our tests on 28 metals, its plasma frequencies missed the measured ones by 13% in the median and were mostly too high, most of all in the magnets Fe and FeSn, at 1.7 and 2.6 times the measured."}, "notes": ["BoltzTraP2 interpolated the bands from 3360 irreducible k-points. The sums over the Fermi surface are at 300 K, without spin–orbit coupling. The plasma frequency is Drude's, unscreened. All electrons are taken to have one mean free path λ, which isn't calculated. Correlations that make electrons heavier are left out.", "These are the figures of the magnetic order that is given, and can change much with that order."], "caution": "The crystal's structure or ground state is in some doubt; see the notes after the results.", "structure": {"cell": {"a": 3.666, "b": 10.689, "c": 3.64}, "sites": [["Ni", "2a", 0, 0, 0], ["Ni", "4i", 0, 0.3265, 0], ["Ni", "4j", 0, 0.1715, 0.5], ["Sb", "2c", 0.5, 0, 0.5]], "relaxed_in": "r²SCAN", "starting_structure": "a calculated one from the Alexandria database"}, "values": {"plasma_frequency_eV": 4.02, "rms_fermi_velocity_1e5_m_per_s": 2.48, "resistivity_times_mean_free_path_1e-16_ohm_m2": 9.91, "lowest_plasma_frequency_eV": 3.7, "highest_plasma_frequency_eV": 4.56, "resistivity_times_mean_free_path_along_best_axis_1e-16_ohm_m2": 8.35, "resistivity_times_mean_free_path_along_worst_axis_1e-16_ohm_m2": 12.1, "spin_polarisation_of_current_percent": 44}, "ground_state": {"method": "r²SCAN", "program": "dft", "energy_above_hull_meV_per_atom": 61, "magnetic_order": "ferromagnetic"}, "notes_on_the_results": {"notes": ["The plasma frequency is 4.56 eV along c, 3.74 along b and 3.70 along a, with a root mean square of 4.02.", "The resistivity times λ is 8.35 × 10⁻¹⁶ Ω m² along c, 9.98 along a and 12.1 along b, with a harmonic mean of 9.91.", "The mean plasma frequency is 3.41 eV for the majority spin and 2.14 eV for the minority spin, which add in squares. In these sums the two spins have 0.22 and 0.98 states per eV and atom, with root-mean-square velocities of 4.88 and 1.46 × 10⁵ m/s. With one relaxation time, the current's spin polarisation is 44%, in favour of the majority spin.", "The remaining notes are on the crystal's structure and ground state.", "Another structure of this formula, one from Alexandria in space group C2/m, lies 7 meV per atom below the crystal.", "DFT often gives a metal weak moments that the real one lacks, so this one's may not be real."]}, "run_times": {"this_property": ["r²SCAN single point with band energies, 12 runs (6 atoms, 1,536 k-points, spin-polarised): from 17 s (bands at 320 k-points) to 28 s (bands at 578 k-points) on 16 vCPUs, summing to 4.0 min.", "BoltzTraP2, band interpolation and Boltzmann transport, 3 runs (6 atoms, 13 bands): from 11 s (170 irreducible k-points) to 15 s (1,156 irreducible k-points) on 4 vCPUs (Intel Xeon), summing to 38 s.", "BoltzTraP2, band interpolation and Boltzmann transport (6 atoms, 13 bands, 3,360 irreducible k-points): 48 s on 32 vCPUs (AMD EPYC).", "Together these used 93 vCPU-minutes."]}}